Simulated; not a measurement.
{"material": "Pb(001) on YVO₄(100) (zircon structure)", "family": "metal films on oxides and halides", "design": {"metal": "Pb(001)", "substrate": "YVO4(100)"}, "interface": "Pb(001) on YVO₄(100) (zircon structure)", "metal_structure": "fcc", "model": "A clean film on a clean face, at 0 K. It is strained to a common cell with at least six of its atoms to a layer, and never to a smaller one or a multiple of that, even where the two lattices match, so it usually meets the face at many different sites. The work of adhesion is the work to part them, or twice the metal's surface energy if that is less. The contact angle follows from it by the Young–Dupré equation.", "method": "r²SCAN+rVV10 with PAW at 450 eV, in the DFT code. The learned potential PET-MAD searched for the face's reconstruction and the film's placing, and DFT relaxed the lowest that it found, with the ceramic's lower half held and the film's outer layers rigid. There is no dipole correction. Each material's crystal and surface energy, and an insulator's band edges, were calculated once beforehand, and aren't among this design's timed runs.", "check_against_measurements": {"summary": "The work of adhesion was compared with published wetting, mostly read at second hand (Harding 1970, Ogino 1973, Li 1992, Gladkikh 2015, and others). Nearly all is of liquid drops, whose works were divided by 0.78, the median ratio of the liquids' measured tensions to the calculated surface energies. On 46 pairs, changes were 0.73 J/m² off, against 0.84 for predicting none, but changes of substrate alone were no better than predicting none, and Fe, Co and Ni on silica came out about 1 J/m² too low. So the least change is supported only for a change of metal. A single contact angle, fitted to all pairs, does better, at 0.60. Pairs that reacted in the laboratory were left out, though some are allowed here, such as Ti on MgO. The angle was not scored, and the height and the barrier are unchecked. Three pairs that were found later, on Y₂O₃ and BaTiO₃, were missed by 0.4 to 0.6 J/m², and leave those figures nearly as they are. Only 16 of the listed crystals were compared, so the rest are unchecked, as are films of Sb, Bi and compounds.", "properties": {"work of adhesion": {"bar": "missed, with an error in a change of 0.73 J/m² where at most 0.45 was allowed, and 73% of signs right where 80% were needed", "least_change_taken_as_resolved": "0.8 J/m²"}}, "failed": {"a work of adhesion's change between two substrates": "an error in a change of 0.68 J/m², against a bar of 0.45 and 0.60 for predicting no change"}}, "known_limit": "The work to part is the strained film's, while the metal's surface energy is the unstrained one. The contact angle, the cap on the work of adhesion and any interface energy therefore mix the two, and may be biased where the strain changes the film's area by over 5%, as it does in this cell. The size of that bias wasn't calculated.", "warnings": ["To fit the cell, the film is strained by over 7% in one direction, far more than a thick film would hold. The work to part is that strained film's, while the metal's surface energy, which sets the contact angle and caps the work of adhesion, is the unstrained one.", "A barrier below about 1 eV may be no barrier at all, since r²SCAN's Fermi level stops near its own conduction edge, which lies up to 0.8 eV below HSE06's.", "There is no Hubbard U, and no spin unless the metal is a magnet, so electrons that pass to the oxide's cations are poorly described."], "work_of_adhesion_J_per_m2": 0.42, "work_to_part_J_per_m2": 0.42, "work_to_part_before_sides_relax_J_per_m2": 0.45, "work_to_part_by_PET_MAD_J_per_m2": 0.25, "given_back_as_sides_relax_J_per_m2": {"film": 0.01, "ceramic": 0.02}, "contact_angle_degrees": 96, "metal_surface_energy_J_per_m2": 0.47, "ceramic_surface_energy_mean_of_both_faces_J_per_m2": 0.79, "first_layer_above_highest_ceramic_atom_angstrom": 2.3, "first_layer_to_nearest_ceramic_atom": {"Pb–O": {"least_angstrom": 2.83, "mean_angstrom": 3.28, "film_atoms": 10, "film_atoms_near_the_least": 5, "near_means_within_angstrom": 0.35}, "Pb–Y": {"least_angstrom": 3.96, "mean_angstrom": 4.19, "film_atoms": 10, "film_atoms_near_the_least": 8, "near_means_within_angstrom": 0.35}, "Pb–V": {"least_angstrom": 3.94, "mean_angstrom": 4.2, "film_atoms": 10, "film_atoms_near_the_least": 6, "near_means_within_angstrom": 0.35}}, "in_the_top_angstrom_of_a_cell_of_the_bare_face": "2 O", "area_angstrom2": 133.7, "film_principal_strains": [0.0742, 0.0141], "angle_as_laid_between_film_shortest_in_plane_bond_and_face_shortest_repeat_degrees": 0.0, "k_mesh": [4, 2, 1], "electron_barrier_with_HSE06_edges_eV": 0.31, "ceramic_HSE06_gap_on_its_mesh_eV": 4.5, "barrier_range_over_the_middle_atoms_eV": 0.15, "barrier_definition": "The bulk's HSE06 conduction edge, lined up on the electrostatic potential at the slab's middle atoms, less the slab's r²SCAN+rVV10 Fermi level. The range is the span of those atoms' line-ups. That span is between single sites of a thin, relaxed slab, and isn't the mean's error. In 173 test designs the innermost atoms alone moved the mean by at most about 0.25 eV.", "bulk_HSE06_and_r2SCAN_edges_seconds_on_16_CPUs": 278, "crystals": ["YVO₄ is indexed in I41/amd, with a = 7.105 Å, c = 6.272 Å, as DFT relaxed it. It started from the Crystallography Open Database's entry 9009764, which PET-MAD relaxed first."], "structure_relaxed_by_PET_MAD": {"cell_angstrom": [[0.0, 7.105, 0.0], [-18.815, 0.0, 0.0], [0.0, 0.0, 30.331]], "elements": ["O", "O", "O", "O", "O", "O", "Y", "Y", "Y", "Y", "Y", "Y", "V", "V", "V", "O", "O", "O", "V", "V", "V", "O", "O", "O", "O", "O", "O", "O", "O", "O", "O", "O", "O", "O", "O", "O", "O", "O", "O", "O", "O", "O", "Y", "Y", "Y", "Y", "Y", "Y", "V", "V", "V", "V", "V", "V", "O", "O", "O", "O", "O", "O", "O", "O", "O", "O", "O", "O", "O", "O", "O", "O", "O", "O", "O", "O", "O", "O", "O", "O", "Y", "Y", "Y", "Y", "Y", "Y", "V", "V", "V", "V", "V", "V", "O", "O", "O", "O", "O", "O", "O", "O", "O", "O", "O", "O", "O", "O", "O", "O", "O", "O", "Pb", "Pb", "Pb", "Pb", "Pb", "Pb", "Pb", "Pb", "Pb", "Pb", "Pb", "Pb", "Pb", "Pb", "Pb", "Pb", "Pb", "Pb", "Pb", "Pb", "Pb", "Pb", "Pb", "Pb", "Pb", "Pb", "Pb", "Pb", "Pb", "Pb", "Pb", "Pb", "Pb", "Pb", "Pb", "Pb", "Pb", "Pb", "Pb", "Pb"], "positions_angstrom": [[-8.239, 0.005, 5.5], [-1.967, 0.005, 5.5], [-14.511, 0.005, 5.5], [-9.009, 3.553, 5.5], [-2.737, 3.553, 5.5], [-15.28, 3.553, 5.5], [-10.937, 3.552, 6.821], [-4.665, 3.552, 6.821], [-17.208, 3.552, 6.821], [-12.583, 0.001, 6.82], [-6.311, 0.001, 6.82], [-0.039, 0.001, 6.82], [-9.393, 0.001, 6.69], [-3.121, 0.001, 6.69], [-15.665, 0.001, 6.69], [-10.536, 5.805, 6.63], [-4.264, 5.805, 6.63], [-16.807, 5.805, 6.63], [-7.854, 3.554, 6.689], [-1.582, 3.554, 6.689], [-14.125, 3.554, 6.689], [-10.537, 1.301, 6.636], [-4.265, 1.301, 6.636], [-16.808, 1.301, 6.636], [-6.709, 2.254, 6.631], [-0.437, 2.254, 6.631], [-12.981, 2.254, 6.631], [-6.71, 4.854, 6.63], [-0.438, 4.854, 6.63], [-12.982, 4.854, 6.63], [-8.335, 7.101, 8.069], [-2.064, 7.101, 8.069], [-14.607, 7.101, 8.069], [-8.91, 3.553, 8.068], [-2.638, 3.553, 8.068], [-15.182, 3.553, 8.068], [-12.072, 7.104, 9.008], [-5.8, 7.104, 9.008], [-18.344, 7.104, 9.008], [-11.448, 3.552, 9.008], [-5.176, 3.552, 9.008], [-17.719, 3.552, 9.008], [-7.84, 0.0, 10.316], [-1.568, 0.0, 10.316], [-14.112, 0.0, 10.316], [-9.408, 3.552, 10.316], [-3.136, 3.552, 10.316], [-15.679, 3.552, 10.316], [-12.544, 3.552, 10.316], [-6.272, 3.552, 10.316], [0.0, 3.552, 10.316], [-10.976, 0.0, 10.316], [-4.704, 0.0, 10.316], [-17.247, 0.0, 10.316], [-7.362, 4.863, 10.316], [-1.09, 4.863, 10.316], [-13.633, 4.863, 10.316], [-9.886, 5.794, 10.316], [-3.614, 5.794, 10.316], [-16.158, 5.794, 10.316], [-7.362, 2.241, 10.316], [-1.09, 2.241, 10.316], [-13.633, 2.241, 10.316], [-9.886, 1.311, 10.316], [-3.614, 1.311, 10.316], [-16.158, 1.311, 10.316], [-11.44, 3.553, 11.644], [-5.169, 3.552, 11.647], [-17.719, 3.552, 11.65], [-12.079, 0.002, 11.643], [-5.8, 0.002, 11.651], [-18.355, 0.002, 11.642], [-8.905, 3.555, 12.616], [-2.637, 3.551, 12.611], [-15.183, 3.561, 12.603], [-8.338, 7.115, 12.607], [-2.074, 7.116, 12.61], [-14.615, 7.111, 12.611], [-10.959, 3.56, 13.796], [-4.686, 3.556, 13.8], [-17.218, 3.561, 13.808], [-12.574, 7.113, 13.794], [-6.304, 7.11, 13.812], [-0.02, 7.113, 13.792], [-9.403, 7.113, 13.955], [-3.128, 7.111, 13.965], [-15.668, 7.112, 13.969], [-7.858, 3.56, 13.976], [-1.578, 3.561, 13.963], [-14.126, 3.563, 13.956], [-10.536, 1.315, 14.019], [-4.258, 1.311, 14.031], [-16.805, 1.313, 14.005], [-6.724, 2.255, 14.023], [-0.452, 2.255, 14.034], [-12.992, 2.255, 14.014], [-10.532, 5.806, 14.01], [-4.252, 5.803, 14.021], [-16.806, 5.81, 14.007], [-6.722, 4.863, 14.011], [-0.454, 4.869, 14.019], [-12.989, 4.868, 14.017], [-8.278, 0.003, 15.203], [-1.98, 0.003, 15.208], [-14.522, 0.007, 15.204], [-9.013, 3.564, 15.212], [-2.718, 3.564, 15.211], [-15.257, 3.564, 15.194], [-13.489, 1.894, 17.58], [-9.594, 1.923, 17.556], [-5.901, 1.865, 17.583], [-2.219, 1.927, 17.552], [-17.234, 1.923, 17.604], [-13.506, 5.464, 17.562], [-9.604, 5.455, 17.571], [-5.911, 5.494, 17.589], [-2.144, 5.475, 17.551], [-17.25, 5.401, 17.597], [-15.332, 3.673, 19.787], [-11.555, 3.668, 19.741], [-7.756, 3.682, 19.775], [-4.084, 3.69, 19.778], [-0.282, 3.658, 19.799], [-15.357, 0.121, 19.763], [-11.574, 0.113, 19.748], [-7.776, 0.13, 19.801], [-4.052, 0.119, 19.801], [-0.259, 0.125, 19.776], [-13.456, 1.922, 22.354], [-9.693, 1.922, 22.354], [-5.93, 1.922, 22.354], [-2.166, 1.922, 22.354], [-17.219, 1.922, 22.354], [-13.456, 5.474, 22.354], [-9.693, 5.474, 22.354], [-5.93, 5.474, 22.354], [-2.166, 5.474, 22.354], [-17.219, 5.474, 22.354], [-15.337, 3.698, 24.831], [-11.574, 3.698, 24.831], [-7.811, 3.698, 24.831], [-4.048, 3.698, 24.831], [-0.285, 3.698, 24.831], [-15.337, 0.146, 24.831], [-11.574, 0.146, 24.831], [-7.811, 0.146, 24.831], [-4.048, 0.146, 24.831], [-0.285, 0.146, 24.831]]}, "structure_relaxed_by_DFT": {"cell_angstrom": [[0.0, 7.105, 0.0], [-18.815, 0.0, 0.0], [0.0, 0.0, 30.331]], "elements": ["O", "O", "O", "O", "O", "O", "Y", "Y", "Y", "Y", "Y", "Y", "V", "V", "V", "O", "O", "O", "V", "V", "V", "O", "O", "O", "O", "O", "O", "O", "O", "O", "O", "O", "O", "O", "O", "O", "O", "O", "O", "O", "O", "O", "Y", "Y", "Y", "Y", "Y", "Y", "V", "V", "V", "V", "V", "V", "O", "O", "O", "O", "O", "O", "O", "O", "O", "O", "O", "O", "O", "O", "O", "O", "O", "O", "O", "O", "O", "O", "O", "O", "Y", "Y", "Y", "Y", "Y", "Y", "V", "V", "V", "V", "V", "V", "O", "O", "O", "O", "O", "O", "O", "O", "O", "O", "O", "O", "O", "O", "O", "O", "O", "O", "Pb", "Pb", "Pb", "Pb", "Pb", "Pb", "Pb", "Pb", "Pb", "Pb", "Pb", "Pb", "Pb", "Pb", "Pb", "Pb", "Pb", "Pb", "Pb", "Pb", "Pb", "Pb", "Pb", "Pb", "Pb", "Pb", "Pb", "Pb", "Pb", "Pb", "Pb", "Pb", "Pb", "Pb", "Pb", "Pb", "Pb", "Pb", "Pb", "Pb"], "positions_angstrom": [[-8.239, 0.005, 5.5], [-1.967, 0.005, 5.5], [-14.511, 0.005, 5.5], [-9.009, 3.553, 5.5], [-2.737, 3.553, 5.5], [-15.28, 3.553, 5.5], [-10.937, 3.552, 6.821], [-4.665, 3.552, 6.821], [-17.208, 3.552, 6.821], [-12.583, 0.001, 6.82], [-6.311, 0.001, 6.82], [-0.039, 0.001, 6.82], [-9.393, 0.001, 6.69], [-3.121, 0.001, 6.69], [-15.665, 0.001, 6.69], [-10.536, 5.805, 6.63], [-4.264, 5.805, 6.63], [-16.807, 5.805, 6.63], [-7.854, 3.554, 6.689], [-1.582, 3.554, 6.689], [-14.125, 3.554, 6.689], [-10.537, 1.301, 6.636], [-4.265, 1.301, 6.636], [-16.808, 1.301, 6.636], [-6.709, 2.254, 6.631], [-0.437, 2.254, 6.631], [-12.981, 2.254, 6.631], [-6.71, 4.854, 6.63], [-0.438, 4.854, 6.63], [-12.982, 4.854, 6.63], [-8.335, 7.101, 8.069], [-2.064, 7.101, 8.069], [-14.607, 7.101, 8.069], [-8.91, 3.553, 8.068], [-2.638, 3.553, 8.068], [-15.182, 3.553, 8.068], [-12.072, 7.104, 9.008], [-5.8, 7.104, 9.008], [-18.344, 7.104, 9.008], [-11.448, 3.552, 9.008], [-5.176, 3.552, 9.008], [-17.719, 3.552, 9.008], [-7.84, 0.0, 10.316], [-1.568, 0.0, 10.316], [-14.112, 0.0, 10.316], [-9.408, 3.552, 10.316], [-3.136, 3.552, 10.316], [-15.679, 3.552, 10.316], [-12.544, 3.552, 10.316], [-6.272, 3.552, 10.316], [0.0, 3.552, 10.316], [-10.976, 0.0, 10.316], [-4.704, 0.0, 10.316], [-17.247, 0.0, 10.316], [-7.362, 4.863, 10.316], [-1.09, 4.863, 10.316], [-13.633, 4.863, 10.316], [-9.886, 5.794, 10.316], [-3.614, 5.794, 10.316], [-16.158, 5.794, 10.316], [-7.362, 2.241, 10.316], [-1.09, 2.241, 10.316], [-13.633, 2.241, 10.316], [-9.886, 1.311, 10.316], [-3.614, 1.311, 10.316], [-16.158, 1.311, 10.316], [-11.444, 3.553, 11.63], [-5.177, 3.554, 11.634], [-17.726, 3.553, 11.637], [-12.071, 0.001, 11.633], [-5.793, 0.0, 11.638], [-18.346, 0.001, 11.632], [-8.921, 3.563, 12.557], [-2.653, 3.564, 12.55], [-15.198, 3.562, 12.559], [-8.319, 7.112, 12.558], [-2.051, 7.114, 12.552], [-14.593, 7.113, 12.559], [-10.962, 3.562, 13.809], [-4.696, 3.565, 13.821], [-17.219, 3.563, 13.835], [-12.561, 7.115, 13.818], [-6.294, 7.115, 13.835], [-0.001, 7.117, 13.814], [-9.39, 7.115, 13.906], [-3.121, 7.12, 13.897], [-15.656, 7.116, 13.914], [-7.859, 3.563, 13.913], [-1.579, 3.567, 13.891], [-14.128, 3.563, 13.91], [-10.523, 1.318, 13.957], [-4.244, 1.322, 13.946], [-16.796, 1.316, 13.945], [-6.728, 2.256, 13.952], [-0.46, 2.256, 13.955], [-12.992, 2.256, 13.952], [-10.521, 5.807, 13.962], [-4.241, 5.809, 13.958], [-16.79, 5.809, 13.952], [-6.724, 4.868, 13.954], [-0.456, 4.875, 13.951], [-12.991, 4.869, 13.953], [-8.275, 0.014, 15.152], [-1.985, 0.022, 15.148], [-14.528, 0.017, 15.15], [-8.994, 3.562, 15.15], [-2.707, 3.571, 15.146], [-15.242, 3.561, 15.152], [-13.241, 1.898, 17.458], [-9.832, 1.859, 17.445], [-5.7, 1.826, 17.449], [-2.141, 1.897, 17.417], [-17.512, 1.984, 17.455], [-13.225, 5.451, 17.471], [-9.894, 5.479, 17.468], [-5.726, 5.509, 17.462], [-2.119, 5.436, 17.413], [-17.518, 5.371, 17.444], [-15.336, 3.684, 19.506], [-11.552, 3.661, 19.768], [-7.778, 3.666, 19.494], [-4.005, 3.671, 19.7], [-0.362, 3.669, 19.778], [-15.403, 0.121, 19.45], [-11.59, 0.126, 19.768], [-7.78, 0.116, 19.56], [-3.96, 0.109, 19.708], [-0.32, 0.118, 19.727], [-13.45, 1.902, 22.151], [-9.687, 1.902, 22.151], [-5.924, 1.902, 22.151], [-2.161, 1.902, 22.151], [-17.213, 1.902, 22.151], [-13.45, 5.454, 22.151], [-9.687, 5.454, 22.151], [-5.924, 5.454, 22.151], [-2.161, 5.454, 22.151], [-17.213, 5.454, 22.151], [-15.331, 3.678, 24.628], [-11.568, 3.678, 24.628], [-7.805, 3.678, 24.628], [-4.042, 3.678, 24.628], [-0.279, 3.678, 24.628], [-15.331, 0.125, 24.628], [-11.568, 0.125, 24.628], [-7.805, 0.125, 24.628], [-4.042, 0.125, 24.628], [-0.279, 0.125, 24.628]]}, "run_times": ["search of a film's placings with PET-MAD (148 atoms): 130 s on 16 vCPUs (AMD EPYC).", "r²SCAN+rVV10 relaxation of a slab, 5 runs (40 to 148 atoms): 50 to 1,259 s each on 16 vCPUs (AMD EPYC, Intel Xeon).", "r²SCAN+rVV10 levels of a slab (148 atoms): 155 s on 16 vCPUs (Intel Xeon)."]}